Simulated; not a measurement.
{"formula": "GaV4Se8", "space_group": "F-43m", "property": "the band gap in LAK, TASK, mTASK or HLE17, semilocal stand-ins for a hybrid", "method": {"name": "a meta-GGA made for gaps, starting from the crystal as relaxed in r²SCAN", "program": "VASP 6.6.1", "settings": {"functional": "LAK"}, "run_in": "LAK", "in_general": "Each meta-GGA is self-consistent on the ground state's structure and magnetic order, without spin–orbit coupling. Against measured gaps, our mean signed errors for s–p semiconductors and for insulators over 4.5 eV were: TASK +0.1 and −0.5 eV, mTASK +0.4 and +0.5, LAK −0.2 and −2.4, HLE17 −0.3 and −1.7, and r²SCAN −0.6 and −2.5. All were low for oxides with empty d shells, and TASK averaged −0.7 in oxides and fluorides. VASP gives the levels, and our own scripts find the band edges. Any check in GPAW calls Libxc through a wrapper of our own for LAK and HLE17, and makes some of its PAW files afresh.", "caveats": ["The ground state's runs didn't search the filling of the open d or f shell, so a state of lower energy, perhaps with a gap, may have been missed."]}, "values": {"band_gap_in_LAK_in_eV": 0.09, "excess_of_the_least_direct_gap_over_the_band_gap_in_LAK_in_eV": 0.42}, "structure": {"cell": {"a": 10.202}, "sites": [["Ga", "4a", 0, 0, 0], ["V", "16e", 0.396, 0.396, 0.396], ["Se", "16e", 0.1365, 0.1365, 0.1365], ["Se", "16e", 0.6307, 0.6307, 0.6307]], "relaxed_in": "r²SCAN", "starting_structure": "a measured one from the Crystallography Open Database"}, "notes_on_the_results": {"notes": ["Band gap in LAK, by VASP, on the structure and in the magnetic order that r²SCAN gave: 0.09 eV, indirect, from W to Γ. Both edges belong to the minority spin. The least direct gap within one spin is 0.51 eV, at W.", "Band gap in r²SCAN itself, by our DFT code in the ground state: none, or under 0.05 eV, as the valence and conduction bands touch or nearly do.", "Moments within atomic spheres in LAK: V 1.30 μB (r²SCAN has 1.28), Se 0.11 μB (r²SCAN has 0.10)."]}, "run_times": {"this_calculation": ["VASP, LAK ground state and band-edge search, including its r²SCAN start (13 atoms, 5×5×5 k-mesh, spin-polarised): 21 min on 16 vCPUs (AMD EPYC)."]}}